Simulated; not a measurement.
{"series": "Quadrupole couplings: perfect cells of amorphous Ga–Zn oxide (Ga:Zn = 1:5)", "what_changes": "the cell, or the atom", "about": "These values are gathered from the members' own records, and the series may have further members that aren't given here. A pair of members is compared in the methods that have both. The methods disagree on it if two put it in opposite orders, each by more than any stated margin, and it's otherwise too close to tell if one is within that margin. Signs are counted likewise. A percentage is null where the mean size is within the margin. Agreement between methods doesn't show that they're right.", "quantities": [{"quantity": "the mean size of ⁷¹Ga's C_Q over a cell's atoms, in MHz", "methods_and_checks": ["Plane-wave PAW DFT in VASP 6.6.1, with the potentials In_d, Ga_d_GW, Zn, O and H, at 450 eV, in a periodic amorphous cell of about 72 metal atoms, made self-consistent at the one k-point (¼, ¼, ¼). Each run begins with a rough one in PBEsol, which in a charged cell gives a BRMIX warning, as it starts from neutral atoms. Every run is a single point at a structure that r²SCAN relaxed in our DFT code, in a cell that a learned potential had quenched. r²SCAN and LAK are meta-GGAs, and HSE06 is a screened hybrid. A quadrupole coupling, as NMR sees it, is C_Q = eQV_zz/h, where V_zz is the largest principal value in size of the electric field gradient at the nucleus, with the atoms at rest and no spin. η is that tensor's asymmetry, from 0 to 1, and near 1 the sign of C_Q means little. Q is 2.85783 for ²H, −25.58 for ¹⁷O, 772 for ¹¹⁵In, 107 for ⁷¹Ga and 122 for ⁶⁷Zn, in mb (Pyykkö, Mol. Phys. 116, 1328, 2018), the last good to 8%. The cores are frozen, so their polarisation is left out. Semicore r²SCAN frees the s and p shells under the metals' d shells, with their _sv_GW potentials at 520 eV. In, Ga and Zn count as bonded to O within 2.65, 2.35 and 2.5 Å, and to H within 2.45, 2.2 and 2.25, and H to O within 1.3. Against PySCF's r²SCAN with all electrons in 11 small molecules, the gradients at In, Ga and Zn were on average 10 to 12% too small with the usual potentials, and 2 to 4% with semicore ones, which free the next s and p shells. With either they were about 4% too small at O, and 3% too large at H. In four cells of amorphous InGaZnO₄, semicore potentials raised In's by 10%, Ga's by 9% and Zn's by 4%. No value here is corrected for that. In five defects' cells with the usual potentials, a cutoff of 600 eV or four k-points moved an element's in r²SCAN by under 1% on average. No larger cell was tried, and no second code has repeated a film. Against seven measured couplings of Zn, Ga and O in crystalline oxides and hydroxides, r²SCAN's median miss was 20%, which misses our bar of 15%, LAK's 20% and HSE06's 18%. r²SCAN's were 20 to 26% too small at three Ga, 43% at the one Zn, and up to 17% too large at three O. With semicore potentials, which we tried afterwards, its median miss was 18%. We found none at In or H, or in a film."], "members": [{"member": "cell 1", "r²SCAN": 17.0, "LAK": 17.1, "HSE06": 17.7, "semicore r²SCAN": 18.6}, {"member": "cell 2", "r²SCAN": 17.9, "LAK": 17.9, "HSE06": 18.6, "semicore r²SCAN": 19.6}, {"member": "cell 3", "r²SCAN": 14.3, "LAK": 14.3, "HSE06": 14.9, "semicore r²SCAN": 15.6}, {"member": "cell 4", "r²SCAN": 15.1, "LAK": 15.1, "HSE06": 15.8, "semicore r²SCAN": 16.5}, {"member": "cell 5", "r²SCAN": 13.7, "LAK": 13.7, "HSE06": 14.2, "semicore r²SCAN": 15.0}, {"member": "cell 6", "r²SCAN": 13.6, "LAK": 13.6, "HSE06": 14.2, "semicore r²SCAN": 14.6}, {"member": "cell 7", "r²SCAN": 15.4, "LAK": 15.4, "HSE06": 16.0, "semicore r²SCAN": 16.9}], "agreement": {"margin": 0.2, "all methods": {"on_each_member's_sign": {"agree": 7, "disagree": 0}, "on_each_pair's_order": {"agree": 19, "disagree": 0, "too_close_to_tell": 2}}, "LAK against r²SCAN": {"on_each_member's_sign": {"agree": 7, "disagree": 0}, "on_each_pair's_order": {"agree": 20, "disagree": 0, "too_close_to_tell": 1}, "mean_difference": 0.0143, "mean_absolute_difference_as_percent_of_the_mean_size": 0.1, "mean_absolute_difference_in_changes_between_members_as_percent_of_their_mean_size": 1.5}, "HSE06 against r²SCAN": {"on_each_member's_sign": {"agree": 7, "disagree": 0}, "on_each_pair's_order": {"agree": 19, "disagree": 0, "too_close_to_tell": 2}, "mean_difference": 0.629, "mean_absolute_difference_as_percent_of_the_mean_size": 4.1, "mean_absolute_difference_in_changes_between_members_as_percent_of_their_mean_size": 4.4}, "semicore r²SCAN against r²SCAN": {"on_each_member's_sign": {"agree": 7, "disagree": 0}, "on_each_pair's_order": {"agree": 20, "disagree": 0, "too_close_to_tell": 1}, "mean_difference": 1.4, "mean_absolute_difference_as_percent_of_the_mean_size": 9.2, "mean_absolute_difference_in_changes_between_members_as_percent_of_their_mean_size": 14.1}}}, {"quantity": "the mean size of ⁶⁷Zn's C_Q over a cell's atoms, in MHz", "methods_and_checks": ["Plane-wave PAW DFT in VASP 6.6.1, with the potentials In_d, Ga_d_GW, Zn, O and H, at 450 eV, in a periodic amorphous cell of about 72 metal atoms, made self-consistent at the one k-point (¼, ¼, ¼). Each run begins with a rough one in PBEsol, which in a charged cell gives a BRMIX warning, as it starts from neutral atoms. Every run is a single point at a structure that r²SCAN relaxed in our DFT code, in a cell that a learned potential had quenched. r²SCAN and LAK are meta-GGAs, and HSE06 is a screened hybrid. A quadrupole coupling, as NMR sees it, is C_Q = eQV_zz/h, where V_zz is the largest principal value in size of the electric field gradient at the nucleus, with the atoms at rest and no spin. η is that tensor's asymmetry, from 0 to 1, and near 1 the sign of C_Q means little. Q is 2.85783 for ²H, −25.58 for ¹⁷O, 772 for ¹¹⁵In, 107 for ⁷¹Ga and 122 for ⁶⁷Zn, in mb (Pyykkö, Mol. Phys. 116, 1328, 2018), the last good to 8%. The cores are frozen, so their polarisation is left out. Semicore r²SCAN frees the s and p shells under the metals' d shells, with their _sv_GW potentials at 520 eV. In, Ga and Zn count as bonded to O within 2.65, 2.35 and 2.5 Å, and to H within 2.45, 2.2 and 2.25, and H to O within 1.3. Against PySCF's r²SCAN with all electrons in 11 small molecules, the gradients at In, Ga and Zn were on average 10 to 12% too small with the usual potentials, and 2 to 4% with semicore ones, which free the next s and p shells. With either they were about 4% too small at O, and 3% too large at H. In four cells of amorphous InGaZnO₄, semicore potentials raised In's by 10%, Ga's by 9% and Zn's by 4%. No value here is corrected for that. In five defects' cells with the usual potentials, a cutoff of 600 eV or four k-points moved an element's in r²SCAN by under 1% on average. No larger cell was tried, and no second code has repeated a film. Against seven measured couplings of Zn, Ga and O in crystalline oxides and hydroxides, r²SCAN's median miss was 20%, which misses our bar of 15%, LAK's 20% and HSE06's 18%. r²SCAN's were 20 to 26% too small at three Ga, 43% at the one Zn, and up to 17% too large at three O. With semicore potentials, which we tried afterwards, its median miss was 18%. We found none at In or H, or in a film."], "members": [{"member": "cell 1", "r²SCAN": 22.4, "LAK": 22.7, "HSE06": 23.0, "semicore r²SCAN": 23.1}, {"member": "cell 2", "r²SCAN": 22.4, "LAK": 22.8, "HSE06": 23.0, "semicore r²SCAN": 23.2}, {"member": "cell 3", "r²SCAN": 21.8, "LAK": 22.1, "HSE06": 22.5, "semicore r²SCAN": 22.5}, {"member": "cell 4", "r²SCAN": 22.8, "LAK": 23.2, "HSE06": 23.3, "semicore r²SCAN": 23.6}, {"member": "cell 5", "r²SCAN": 23.2, "LAK": 23.6, "HSE06": 23.8, "semicore r²SCAN": 24.0}, {"member": "cell 6", "r²SCAN": 21.1, "LAK": 21.5, "HSE06": 21.7, "semicore r²SCAN": 21.9}, {"member": "cell 7", "r²SCAN": 22.0, "LAK": 22.4, "HSE06": 22.5, "semicore r²SCAN": 22.8}], "agreement": {"margin": 0.2, "all methods": {"on_each_member's_sign": {"agree": 7, "disagree": 0}, "on_each_pair's_order": {"agree": 19, "disagree": 0, "too_close_to_tell": 2}}, "LAK against r²SCAN": {"on_each_member's_sign": {"agree": 7, "disagree": 0}, "on_each_pair's_order": {"agree": 19, "disagree": 0, "too_close_to_tell": 2}, "mean_difference": 0.371, "mean_absolute_difference_as_percent_of_the_mean_size": 1.7, "mean_absolute_difference_in_changes_between_members_as_percent_of_their_mean_size": 5.7}, "HSE06 against r²SCAN": {"on_each_member's_sign": {"agree": 7, "disagree": 0}, "on_each_pair's_order": {"agree": 19, "disagree": 0, "too_close_to_tell": 2}, "mean_difference": 0.586, "mean_absolute_difference_as_percent_of_the_mean_size": 2.6, "mean_absolute_difference_in_changes_between_members_as_percent_of_their_mean_size": 9.2}, "semicore r²SCAN against r²SCAN": {"on_each_member's_sign": {"agree": 7, "disagree": 0}, "on_each_pair's_order": {"agree": 19, "disagree": 0, "too_close_to_tell": 2}, "mean_difference": 0.771, "mean_absolute_difference_as_percent_of_the_mean_size": 3.5, "mean_absolute_difference_in_changes_between_members_as_percent_of_their_mean_size": 5.7}}}, {"quantity": "the mean size of ¹⁷O's C_Q over a cell's atoms, in MHz", "methods_and_checks": ["Plane-wave PAW DFT in VASP 6.6.1, with the potentials In_d, Ga_d_GW, Zn, O and H, at 450 eV, in a periodic amorphous cell of about 72 metal atoms, made self-consistent at the one k-point (¼, ¼, ¼). Each run begins with a rough one in PBEsol, which in a charged cell gives a BRMIX warning, as it starts from neutral atoms. Every run is a single point at a structure that r²SCAN relaxed in our DFT code, in a cell that a learned potential had quenched. r²SCAN and LAK are meta-GGAs, and HSE06 is a screened hybrid. A quadrupole coupling, as NMR sees it, is C_Q = eQV_zz/h, where V_zz is the largest principal value in size of the electric field gradient at the nucleus, with the atoms at rest and no spin. η is that tensor's asymmetry, from 0 to 1, and near 1 the sign of C_Q means little. Q is 2.85783 for ²H, −25.58 for ¹⁷O, 772 for ¹¹⁵In, 107 for ⁷¹Ga and 122 for ⁶⁷Zn, in mb (Pyykkö, Mol. Phys. 116, 1328, 2018), the last good to 8%. The cores are frozen, so their polarisation is left out. Semicore r²SCAN frees the s and p shells under the metals' d shells, with their _sv_GW potentials at 520 eV. In, Ga and Zn count as bonded to O within 2.65, 2.35 and 2.5 Å, and to H within 2.45, 2.2 and 2.25, and H to O within 1.3. Against PySCF's r²SCAN with all electrons in 11 small molecules, the gradients at In, Ga and Zn were on average 10 to 12% too small with the usual potentials, and 2 to 4% with semicore ones, which free the next s and p shells. With either they were about 4% too small at O, and 3% too large at H. In four cells of amorphous InGaZnO₄, semicore potentials raised In's by 10%, Ga's by 9% and Zn's by 4%. No value here is corrected for that. In five defects' cells with the usual potentials, a cutoff of 600 eV or four k-points moved an element's in r²SCAN by under 1% on average. No larger cell was tried, and no second code has repeated a film. Against seven measured couplings of Zn, Ga and O in crystalline oxides and hydroxides, r²SCAN's median miss was 20%, which misses our bar of 15%, LAK's 20% and HSE06's 18%. r²SCAN's were 20 to 26% too small at three Ga, 43% at the one Zn, and up to 17% too large at three O. With semicore potentials, which we tried afterwards, its median miss was 18%. We found none at In or H, or in a film."], "members": [{"member": "cell 1", "r²SCAN": 2.99, "LAK": 2.81, "HSE06": 3.1, "semicore r²SCAN": 2.98}, {"member": "cell 2", "r²SCAN": 3.08, "LAK": 2.89, "HSE06": 3.2, "semicore r²SCAN": 3.08}, {"member": "cell 3", "r²SCAN": 2.94, "LAK": 2.77, "HSE06": 3.05, "semicore r²SCAN": 2.94}, {"member": "cell 4", "r²SCAN": 3.04, "LAK": 2.85, "HSE06": 3.15, "semicore r²SCAN": 3.04}, {"member": "cell 5", "r²SCAN": 3.09, "LAK": 2.92, "HSE06": 3.2, "semicore r²SCAN": 3.09}, {"member": "cell 6", "r²SCAN": 2.86, "LAK": 2.72, "HSE06": 2.96, "semicore r²SCAN": 2.86}, {"member": "cell 7", "r²SCAN": 3.06, "LAK": 2.9, "HSE06": 3.17, "semicore r²SCAN": 3.06}], "agreement": {"margin": 0.02, "all methods": {"on_each_member's_sign": {"agree": 7, "disagree": 0}, "on_each_pair's_order": {"agree": 17, "disagree": 0, "too_close_to_tell": 4}}, "LAK against r²SCAN": {"on_each_member's_sign": {"agree": 7, "disagree": 0}, "on_each_pair's_order": {"agree": 17, "disagree": 0, "too_close_to_tell": 4}, "mean_difference": -0.171, "mean_absolute_difference_as_percent_of_the_mean_size": 5.7, "mean_absolute_difference_in_changes_between_members_as_percent_of_their_mean_size": 21.2}, "HSE06 against r²SCAN": {"on_each_member's_sign": {"agree": 7, "disagree": 0}, "on_each_pair's_order": {"agree": 18, "disagree": 0, "too_close_to_tell": 3}, "mean_difference": 0.11, "mean_absolute_difference_as_percent_of_the_mean_size": 3.7, "mean_absolute_difference_in_changes_between_members_as_percent_of_their_mean_size": 5.8}, "semicore r²SCAN against r²SCAN": {"on_each_member's_sign": {"agree": 7, "disagree": 0}, "on_each_pair's_order": {"agree": 18, "disagree": 0, "too_close_to_tell": 3}, "mean_difference": -0.00143, "mean_absolute_difference_as_percent_of_the_mean_size": 0.0, "mean_absolute_difference_in_changes_between_members_as_percent_of_their_mean_size": 2.9}}}]}